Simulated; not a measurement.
{"material": "amorphous SiO₂/largely crystalline HfO₂ with an oxide layer of 75% Mg and 25% B", "family": "dipole layers between amorphous silica and largely crystalline hafnia", "design": {"dopant": "Mg", "codopant": "B", "share": 25}, "added_cations_1e14_per_cm2": {"B": 1.81, "Mg": 5.44}, "method": "Learned potentials made this structure. NEP89 quenched the two films, and PET-MAD relaxed them, and then, with every mass set to 25 u, melted the middle of the stack at 5000 K, held it at 3200 K for 4.5 ps, cooled it to 1400 K in 9 ps and then to 100 K, and relaxed it. r²SCAN at 500 eV (PAW, Γ point, dipole correction) then relaxed it for up to 12 steps, towards 0.12 eV/Å. Atoms tagged 0 stayed where the potentials put them, and those tagged 2 moved as one body. The undoped stacks' and crystalline oxides' values were calculated beforehand in the DFT code, with the same PAW files. A threshold shift is the vacuum step of a blank, which is the same stack with a layer of HfO₂, less this stack's.", "check_against_measurements": "This method missed its check: for six elements, differences between mean shifts were 0.32 V off, where 0.25 was allowed and predicting no change gives 0.44. That supports a large change's direction, and not its size. The other quantities are unchecked.", "limits": "There is no silicon channel, gate metal or fixed charge, and the layer was put at the interface by hand. The potentials have no explicit long-range electrostatics. PET-MAD's energies favour large dipoles more than r²SCAN's do, so it probably exaggerates differences between layers. The slab's free faces can set its gap. The melt's height is fixed by an assumed volume for each oxide, which the added thickness mostly repeats.", "note": "This is one small glass. Its step scatters from glass to glass by 0.6 to 1.2 V, depending on the layer, so only the mean of many is a prediction. A state's shares are as the DFT code divides it among the atoms, and another division would give other shares.", "zero_of_the_shifts": "The blank only adds HfO₂ to HfO₂, which should shift nothing, yet its vacuum step lies 0.26 ± 0.05 V from that of the stack with no layer, for an unknown cause. So the zero of these shifts is unsure by about that much, and those from the blank were mostly more negative than the measured ones. This layer's mean shift is negative from the blank and positive from the stack with no layer, so the calculation doesn't show which way it moves a threshold.", "threshold_shift_of_all_cells_V": {"mean": -0.248, "standard_error": 0.075, "cells": 127, "mean_from_the_stack_with_no_layer": 0.017}, "r2SCAN": {"vacuum_step_hafnia_less_silica_eV": -1.2, "slab_gap_eV": 4.243, "highest_filled_state_shares": {"O": 0.95, "Si": 0.0, "Hf": 0.05, "Mg": 0.0, "B": 0.0}, "lowest_empty_state_shares": {"O": 0.39, "Si": 0.0, "Hf": 0.61, "Mg": 0.0, "B": 0.0}, "threshold_shift_V": 0.426, "largest_force_left_eV_per_angstrom": 0.091, "dopants": {"B": {"effective_coordination_number": 2.95, "oxygen_bond_angstrom": 1.386, "share_of_its_oxygens_on_Si": 0.33, "share_of_its_oxygens_on_Hf": 0.67}, "Mg": {"effective_coordination_number": 4.02, "oxygen_bond_angstrom": 1.997, "share_of_its_oxygens_on_Si": 0.33, "share_of_its_oxygens_on_Hf": 0.86}}, "Si_O_Si_bridges": 41, "oxygens_on_one_Si": 14, "O_O_bonds": 0}, "structure_from_the_learned_potentials": {"cell_angstrom": [10.5, 10.5, 28.0], "elements": "O O O O O O Si O O O O Si O Si O O O O O O Si Si O O O Si O O Si Si O O Si O O O Si Si O O O Si O Si O Si O O O O O Si Si Si O O Si Si O Si O Si O Si O O O Si O O O Si O O O Hf O O O Hf Hf Hf O O O Hf Hf O O O O O O O O O O O Hf O O Hf O Hf O Hf O O Hf Hf O O Hf O O Hf Hf Hf O O O O O Hf Hf Hf O O O O O O Hf O O O Hf Hf O O Hf Hf O O O O Mg B Mg O O O B Mg O O Mg Mg O Mg O", "tags": "10001101011011010100010001101011110100110100101110011000110110110010001012112222121121221212222111111221211221212112211222212111121221121112221211111111111111111", "positions_angstrom": [[9.433, 8.245, 9.285], [0.661, 9.747, 8.03], [6.392, 0.08, 5.766], [7.056, 6.276, 7.655], [6.392, 1.414, 10.741], [9.471, 6.581, 14.238], [3.548, 4.322, 8.277], [1.735, 1.328, 12.596], [1.014, 5.761, 5.408], [1.245, 0.797, 10.348], [6.406, 4.779, 9.54], [2.032, 4.522, 5.706], [5.385, 7.348, 9.429], [6.132, 8.754, 9.646], [0.21, 8.219, 5.912], [8.536, 2.201, 9.335], [8.786, 9.761, 6.755], [3.789, 5.333, 9.499], [6.623, 9.384, 8.18], [3.448, 2.837, 8.925], [7.683, 5.137, 8.586], [5.526, 5.06, 12.976], [4.848, 4.446, 7.308], [6.923, 8.059, 5.83], [3.56, 4.6, 5.055], [9.985, 6.707, 9.265], [5.151, 0.698, 12.974], [0.083, 6.417, 7.819], [1.637, 10.079, 9.301], [8.781, 2.547, 7.78], [9.447, 7.109, 17.068], [1.791, 7.274, 12.568], [2.422, 8.331, 16.01], [5.601, 6.085, 14.211], [0.452, 0.403, 5.652], [7.41, 2.184, 14.418], [10.4, 6.648, 6.209], [6.131, 1.59, 6.333], [0.604, 6.504, 10.387], [1.077, 7.972, 15.2], [1.228, 3.154, 5.258], [1.002, 7.784, 11.322], [7.602, 1.926, 6.892], [0.953, 1.858, 6.218], [1.784, 8.806, 10.284], [5.069, 4.354, 5.701], [8.768, 5.722, 9.628], [7.349, 8.469, 10.71], [8.791, 0.053, 10.653], [2.431, 1.623, 6.828], [10.278, 2.245, 7.273], [7.987, 3.136, 13.248], [8.023, 1.472, 10.676], [3.51, 1.493, 8.02], [5.62, 2.829, 5.381], [5.017, 1.381, 7.486], [9.368, 5.097, 14.909], [5.1, 0.598, 11.356], [8.871, 6.285, 5.722], [5.242, 5.847, 10.032], [9.39, 3.824, 13.821], [7.275, 6.494, 6.064], [5.122, 9.728, 10.494], [8.895, 8.947, 10.654], [2.263, 4.556, 7.318], [8.531, 4.134, 7.648], [8.55, 2.245, 12.004], [10.399, 9.663, 6.585], [6.222, 5.468, 5.309], [3.064, 0.186, 8.829], [10.028, 8.517, 11.751], [7.186, 9.444, 6.645], [6.365, 1.378, 16.894], [4.057, 10.226, 22.933], [5.653, 6.377, 17.094], [9.195, 8.219, 18.856], [9.293, 2.579, 20.932], [7.553, 7.786, 22.888], [7.559, 10.228, 22.936], [5.804, 3.827, 22.516], [5.816, 2.23, 18.663], [7.556, 1.168, 21.411], [9.142, 9.596, 17.157], [7.289, 3.588, 18.171], [4.054, 2.533, 22.883], [0.33, 0.373, 17.21], [4.059, 6.413, 21.41], [9.306, 0.049, 21.122], [2.099, 9.607, 16.97], [4.053, 4.976, 22.941], [0.467, 9.499, 18.883], [2.299, 2.573, 20.93], [0.559, 4.973, 22.945], [9.301, 7.827, 20.93], [5.808, 0.05, 21.118], [7.604, 6.646, 19.228], [8.137, 4.752, 15.876], [2.021, 4.615, 18.463], [2.48, 2.67, 18.804], [7.455, 9.142, 19.155], [0.37, 5.09, 15.61], [5.808, 9.078, 22.508], [5.802, 2.576, 20.928], [3.525, 2.212, 13.473], [7.554, 4.978, 22.945], [9.126, 2.714, 18.85], [4.15, 1.758, 15.169], [0.549, 2.531, 22.886], [9.303, 3.828, 22.52], [5.763, 7.962, 18.782], [5.808, 5.297, 21.126], [3.99, 1.384, 19.274], [7.556, 6.416, 21.416], [4.101, 6.484, 19.275], [4.373, 3.923, 13.058], [2.31, 9.075, 22.508], [0.56, 6.41, 21.413], [9.442, 8.476, 15.395], [9.351, 1.841, 17.074], [2.315, 7.822, 20.924], [7.548, 2.534, 22.888], [4.063, 7.784, 22.881], [9.307, 5.3, 21.133], [2.249, 8.43, 18.921], [4.056, 1.164, 21.408], [0.546, 5.689, 17.592], [0.559, 6.905, 19.25], [7.596, 1.329, 19.308], [0.579, 1.708, 19.121], [0.564, 7.781, 22.88], [7.546, 8.53, 14.867], [2.307, 5.295, 21.123], [9.307, 9.079, 22.513], [3.841, 8.23, 15.28], [6.022, 8.943, 17.013], [0.557, 10.222, 22.939], [3.865, 5.378, 17.574], [5.792, 7.656, 15.453], [9.674, 4.55, 18.334], [2.304, 0.047, 21.119], [0.555, 1.163, 21.413], [2.305, 3.826, 22.516], [4.069, 9.057, 19.011], [5.808, 7.825, 20.924], [1.806, 2.792, 14.594], [2.407, 7.087, 17.215], [5.871, 1.038, 14.913], [2.148, 1.102, 11.329], [7.729, 2.801, 16.253], [3.564, 1.286, 11.19], [3.007, 4.246, 16.073], [6.964, 4.282, 12.799], [2.304, 3.086, 15.85], [7.776, 5.44, 17.706], [5.281, 5.927, 11.626], [1.878, 2.2, 16.892], [0.402, 1.522, 14.026], [7.338, 10.33, 17.612], [10.434, 10.484, 15.193], [1.02, 6.424, 14.042], [4.421, 3.669, 18.355]]}, "structure_after_r2SCAN": {"cell_angstrom": [10.5, 10.5, 28.0], "elements": "O O O O O O Si O O O O Si O Si O O O O O O Si Si O O O Si O O Si Si O O Si O O O Si Si O O O Si O Si O Si O O O O O Si Si Si O O Si Si O Si O Si O Si O O O Si O O O Si O O O Hf O O O Hf Hf Hf O O O Hf Hf O O O O O O O O O O O Hf O O Hf O Hf O Hf O O Hf Hf O O Hf O O Hf Hf Hf O O O O O Hf Hf Hf O O O O O O Hf O O O Hf Hf O O Hf Hf O O O O Mg B Mg O O O B Mg O O Mg Mg O Mg O", "tags": "10001101011011010100010001101011110100110100101110011000110110110010001012112222121121221212222111111221211221212112211222212111121221121112221211111111111111111", "positions_angstrom": [[9.441, 8.245, 9.274], [0.661, 9.747, 8.03], [6.392, 0.08, 5.766], [7.056, 6.276, 7.655], [6.423, 1.461, 10.71], [9.581, 6.656, 14.226], [3.548, 4.322, 8.277], [1.834, 1.253, 12.631], [1.014, 5.761, 5.408], [1.291, 0.762, 10.388], [6.401, 4.779, 9.534], [2.032, 4.522, 5.706], [5.391, 7.349, 9.44], [6.156, 8.746, 9.648], [0.21, 8.219, 5.912], [8.574, 2.201, 9.33], [8.786, 9.761, 6.755], [3.788, 5.342, 9.491], [6.623, 9.384, 8.18], [3.448, 2.837, 8.925], [7.683, 5.137, 8.586], [5.604, 5.085, 12.985], [4.848, 4.446, 7.308], [6.923, 8.059, 5.83], [3.56, 4.6, 5.055], [9.985, 6.704, 9.267], [5.257, 0.7, 12.959], [0.083, 6.417, 7.819], [1.648, 10.067, 9.298], [8.781, 2.547, 7.78], [9.582, 7.174, 17.054], [1.859, 7.3, 12.526], [2.55, 8.399, 15.977], [5.708, 6.137, 14.201], [0.452, 0.403, 5.652], [7.516, 2.254, 14.406], [10.4, 6.648, 6.209], [6.131, 1.59, 6.333], [0.6, 6.498, 10.392], [1.204, 8.036, 15.172], [1.228, 3.154, 5.258], [1.033, 7.787, 11.296], [7.602, 1.926, 6.892], [0.953, 1.858, 6.218], [1.816, 8.771, 10.233], [5.069, 4.354, 5.701], [8.766, 5.726, 9.627], [7.376, 8.45, 10.705], [8.782, 0.055, 10.664], [2.431, 1.623, 6.828], [10.278, 2.245, 7.273], [8.076, 3.201, 13.222], [8.052, 1.493, 10.672], [3.51, 1.493, 8.02], [5.62, 2.829, 5.381], [5.017, 1.381, 7.486], [9.475, 5.163, 14.872], [5.164, 0.616, 11.343], [8.871, 6.285, 5.722], [5.242, 5.847, 10.036], [9.476, 3.906, 13.772], [7.275, 6.494, 6.064], [5.175, 9.744, 10.491], [8.915, 8.952, 10.645], [2.263, 4.556, 7.318], [8.531, 4.134, 7.648], [8.592, 2.286, 11.979], [10.399, 9.663, 6.585], [6.222, 5.468, 5.309], [3.064, 0.186, 8.829], [10.072, 8.54, 11.723], [7.186, 9.444, 6.645], [6.495, 1.457, 16.882], [4.197, 10.308, 22.913], [5.779, 6.452, 17.06], [9.332, 8.291, 18.843], [9.434, 2.661, 20.911], [7.694, 7.868, 22.867], [7.7, 10.31, 22.915], [5.945, 3.909, 22.495], [5.959, 2.314, 18.651], [7.696, 1.25, 21.39], [9.282, 9.66, 17.161], [7.429, 3.667, 18.164], [4.195, 2.615, 22.862], [0.479, 0.429, 17.224], [4.2, 6.495, 21.389], [9.447, 0.131, 21.101], [2.234, 9.666, 16.946], [4.194, 5.058, 22.921], [0.616, 9.559, 18.885], [2.44, 2.655, 20.91], [0.7, 5.054, 22.925], [9.442, 7.909, 20.91], [5.949, 0.132, 21.098], [7.74, 6.711, 19.205], [8.258, 4.819, 15.854], [2.159, 4.692, 18.443], [2.624, 2.757, 18.792], [7.588, 9.207, 19.14], [0.475, 5.14, 15.579], [5.949, 9.16, 22.487], [5.942, 2.658, 20.907], [3.622, 2.195, 13.482], [7.695, 5.059, 22.925], [9.27, 2.787, 18.829], [4.233, 1.702, 15.16], [0.69, 2.612, 22.866], [9.444, 3.909, 22.5], [5.901, 8.027, 18.752], [5.948, 5.379, 21.105], [4.138, 1.474, 19.256], [7.697, 6.498, 21.395], [4.223, 6.557, 19.243], [4.488, 3.919, 13.135], [2.45, 9.157, 22.488], [0.7, 6.492, 21.392], [9.57, 8.545, 15.389], [9.484, 1.904, 17.063], [2.456, 7.904, 20.903], [7.689, 2.616, 22.868], [4.204, 7.865, 22.861], [9.448, 5.382, 21.113], [2.402, 8.471, 18.896], [4.196, 1.246, 21.388], [0.676, 5.753, 17.559], [0.702, 6.959, 19.224], [7.739, 1.404, 19.288], [0.717, 1.775, 19.115], [0.705, 7.863, 22.859], [7.674, 8.61, 14.863], [2.448, 5.377, 21.102], [9.448, 9.161, 22.493], [3.969, 8.313, 15.24], [6.156, 9.017, 16.989], [0.698, 10.304, 22.918], [4.0, 5.442, 17.542], [5.915, 7.73, 15.426], [9.815, 4.622, 18.313], [2.445, 0.129, 21.099], [0.696, 1.244, 21.392], [2.446, 3.908, 22.495], [4.211, 9.121, 18.992], [5.949, 7.907, 20.903], [1.916, 2.827, 14.586], [2.544, 7.146, 17.16], [5.998, 1.072, 14.916], [2.219, 1.061, 11.352], [7.861, 2.868, 16.243], [3.626, 1.286, 11.191], [3.123, 4.283, 16.071], [7.05, 4.34, 12.765], [2.406, 3.134, 15.845], [7.931, 5.512, 17.684], [5.274, 5.914, 11.631], [1.995, 2.254, 16.891], [0.532, 1.526, 14.044], [7.481, 10.409, 17.607], [10.565, 10.524, 15.206], [1.129, 6.478, 14.032], [4.566, 3.756, 18.341]]}, "run_times": ["melt and quench of 2 cells with the learned potential PET-MAD, 64 runs (161 atoms): 2,740 to 5,607 s each on 4 vCPUs (AMD EPYC, Intel Xeon).", "r²SCAN relaxation, 128 runs (161 atoms): 110 to 922 s each on 16 vCPUs (AMD EPYC, Intel Xeon).", "HSE06 single point, 4 runs (161 atoms): 529 to 701 s each on 16 vCPUs (AMD EPYC, Intel Xeon)."]}